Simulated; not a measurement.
{"material": "amorphous Hf₀.₇B₀.₃O₁.₅₉N₀.₁₈ on 4H-SiC", "family": "amorphous insulators on GaN and silicon carbide", "design": {"channel": "4H-SiC", "host": "Hf", "guest": "B", "share": 0.3, "nitrogen": 0.1}, "what": "one cell of amorphous Hf₀.₇B₀.₃O₁.₅₉N₀.₁₈", "formula": "Hf28B12N8O62", "method": "Quenched from the melt with the learned potential PET-MAD, which also gave the vibrations, and relaxed with its cell in r²SCAN (our DFT code). The gap with vibrations is from one snapshot, so its difference from the gap at rest is noisy. A gap is at Γ. It passes over one filled level for every 20 anions, and up to as many empty ones that are spread over fewer than ten atoms. The optical permittivity is from r²SCAN in VASP.", "check_against_measurements": {"summary": "Barriers for holes were compared with 18 photoemission values from three groups, mostly of simple oxides on GaN. A change of insulator within one group's values was 0.63 eV off, against 1.03 eV for predicting no change, but among the metal oxides alone it was hardly better than predicting no change. Barriers for electrons failed the same check (1.6 eV off, no better than no change), and oxynitrides, the interface's own dipole and the other properties are unchecked.", "properties": {"barrier for holes": {"bar": "missed, with an error in a change of 0.63 eV, where 0.5 was allowed and predicting no change gives 1.03", "least_change_taken_as_resolved": "0.65 eV"}}, "failed": {"barrier for electrons": "an error in a change of 1.63 eV, against a bar of 0.50 and 1.60 for predicting no change"}}, "known_limit": "Against 12 measured cases on GaN and SiC, ten of this method's conduction edges were within about 0.8 eV, as often high as low. MgO's was about 3 eV too low, and that of an oxide of Al and Ti 1.5 eV too high. So a change in the barrier for electrons between insulators was no better than predicting none.", "caveats": ["By our own rule, a cell is partly crystallised if its cations' strongest Bragg peak is over half a perfect crystal's. Glassy ones have 0.15 to 0.4 of it, and some lie between.", "The hybrid's gaps of these glasses can miss those of real films by about 2 eV either way. Silica's is 9.9 eV against a measured 8.9 (Afanas'ev and Stesmans, 2000), and MgO's barriers on GaN are 2.3 eV for holes and 0.1 for electrons, against a measured 1.2 and 2.8 (Supardan and colleagues, 2019)."], "quench_ps": 13.8, "partly_crystallised": false, "density_g_cm3": 7.625, "optical_permittivity_zz": 3.881, "gap_ev": {"r2scan": 3.961, "hse06": 4.912, "dielectric_dependent_pbe0": 5.736, "dielectric_dependent_pbe0_with_vibrations": 5.636}, "cations": {"B": {"anions_around": 2.917, "median_bond_angstrom": 1.376}, "Hf": {"anions_around": 6.357, "median_bond_angstrom": 2.127}}, "largest_force_left_ev_angstrom": 0.045, "structure_from_learned_potential": {"lattice_angstrom": [[11.125, 0.0, 0.0], [0.0, 11.125, 0.0], [0.0, 0.0, 11.125]], "sites_fractional": [["O", 0.4919, 0.7235, 0.4864], ["O", 0.8863, 0.8402, 0.9588], ["O", 0.0748, 0.144, 0.1778], ["O", 0.0842, 0.1383, 0.4452], ["O", 0.9588, 0.7843, 0.6397], ["B", 0.2454, 0.8577, 0.2109], ["O", 0.5677, 0.4783, 0.416], ["O", 0.1171, 0.7716, 0.9241], ["O", 0.8645, 0.1956, 0.0394], ["Hf", 0.7294, 0.9595, 0.2637], ["N", 0.9534, 0.8531, 0.4038], ["B", 0.4861, 0.8143, 0.571], ["O", 0.9015, 0.9839, 0.188], ["O", 0.7427, 0.9131, 0.7167], ["Hf", 0.861, 0.0038, 0.0135], ["O", 0.0933, 0.6452, 0.3792], ["B", 0.7984, 0.163, 0.3249], ["Hf", 0.9782, 0.2986, 0.1529], ["Hf", 0.6462, 0.7116, 0.0981], ["Hf", 0.1808, 0.2128, 0.7784], ["Hf", 0.9241, 0.1945, 0.5318], ["O", 0.6998, 0.1516, 0.2525], ["O", 0.6914, 0.9746, 0.0748], ["Hf", 0.4031, 0.0908, 0.6155], ["O", 0.5297, 0.1991, 0.563], ["O", 0.0307, 0.2588, 0.6655], ["O", 0.2006, 0.2859, 0.3478], ["O", 0.5908, 0.1918, 0.0135], ["O", 0.7664, 0.281, 0.5825], ["O", 0.396, 0.811, 0.8984], ["O", 0.0055, 0.5821, 0.6534], ["Hf", 0.3969, 0.6247, 0.7151], ["O", 0.3839, 0.3582, 0.9676], ["O", 0.5377, 0.9922, 0.2783], ["N", 0.5135, 0.577, 0.0784], ["O", 0.1656, 0.8887, 0.5302], ["Hf", 0.8205, 0.8889, 0.5289], ["Hf", 0.9654, 0.6818, 0.9732], ["Hf", 0.6867, 0.7302, 0.7639], ["O", 0.895, 0.4386, 0.076], ["Hf", 0.7443, 0.2613, 0.9071], ["O", 0.8484, 0.3669, 0.8121], ["O", 0.4516, 0.9237, 0.5294], ["O", 0.359, 0.228, 0.7318], ["O", 0.3568, 0.5699, 0.8828], ["Hf", 0.5174, 0.9281, 0.9515], ["O", 0.0886, 0.9747, 0.0005], ["Hf", 0.5713, 0.3548, 0.6324], ["Hf", 0.0111, 0.4219, 0.7724], ["O", 0.258, 0.153, 0.9318], ["O", 0.2402, 0.8432, 0.0805], ["N", 0.1894, 0.9584, 0.2552], ["O", 0.0563, 0.5382, 0.9046], ["Hf", 0.2105, 0.4341, 0.9594], ["B", 0.1844, 0.9646, 0.6142], ["N", 0.8288, 0.0656, 0.4088], ["Hf", 0.1566, 0.5372, 0.236], ["Hf", 0.9236, 0.7127, 0.2912], ["B", 0.2018, 0.1894, 0.4254], ["O", 0.3185, 0.5167, 0.3015], ["O", 0.9029, 0.4034, 0.4874], ["O", 0.8841, 0.2486, 0.3105], ["Hf", 0.3669, 0.6947, 0.0292], ["Hf", 0.5227, 0.1593, 0.1779], ["O", 0.7358, 0.7249, 0.5862], ["Hf", 0.5269, 0.4655, 0.9249], ["O", 0.5159, 0.3278, 0.219], ["N", 0.1659, 0.3666, 0.1448], ["O", 0.5104, 0.7797, 0.687], ["Hf", 0.6668, 0.6218, 0.4482], ["B", 0.911, 0.4762, 0.3803], ["O", 0.4907, 0.0379, 0.8069], ["O", 0.4426, 0.4765, 0.6393], ["B", 0.7929, 0.4859, 0.0366], ["O", 0.5794, 0.674, 0.2831], ["O", 0.4186, 0.0496, 0.0543], ["O", 0.6423, 0.793, 0.9286], ["Hf", 0.4831, 0.8282, 0.3281], ["B", 0.8039, 0.0172, 0.7378], ["Hf", 0.0278, 0.0101, 0.3162], ["B", 0.9361, 0.6758, 0.6959], ["B", 0.7951, 0.3966, 0.553], ["Hf", 0.4425, 0.1938, 0.8955], ["O", 0.2515, 0.6734, 0.6286], ["O", 0.6954, 0.4169, 0.0057], ["O", 0.7975, 0.0823, 0.8423], ["O", 0.2991, 0.1448, 0.4773], ["B", 0.1403, 0.8649, 0.9938], ["O", 0.5841, 0.5878, 0.8011], ["N", 0.8307, 0.5757, 0.3696], ["Hf", 0.2219, 0.0715, 0.0959], ["O", 0.7776, 0.7817, 0.2044], ["N", 0.5835, 0.3142, 0.812], ["O", 0.1998, 0.3999, 0.7697], ["O", 0.6827, 0.8535, 0.4084], ["B", 0.2316, 0.2868, 0.2267], ["O", 0.231, 0.5835, 0.0757], ["O", 0.3194, 0.7776, 0.267], ["O", 0.8768, 0.0487, 0.6404], ["O", 0.022, 0.6682, 0.1474], ["Hf", 0.1059, 0.716, 0.5406], ["O", 0.9973, 0.4445, 0.2977], ["O", 0.3166, 0.203, 0.1889], ["Hf", 0.4855, 0.4942, 0.2588], ["O", 0.0749, 0.3032, 0.9164], ["O", 0.8608, 0.6626, 0.7927], ["O", 0.4957, 0.8178, 0.1164], ["O", 0.7867, 0.6093, 0.0236], ["O", 0.7175, 0.4834, 0.5839], ["N", 0.2143, 0.0443, 0.693]]}, "structure_after_r2scan": {"lattice_angstrom": [[10.96, 0.078, -0.004], [0.078, 11.367, 0.283], [-0.004, 0.283, 10.899]], "sites_fractional": [["O", 0.494, 0.7212, 0.506], ["O", 0.8899, 0.8427, 0.9511], ["O", 0.0744, 0.1429, 0.1805], ["O", 0.0854, 0.1351, 0.4433], ["O", 0.9588, 0.7925, 0.6462], ["B", 0.2476, 0.8519, 0.2249], ["O", 0.5685, 0.4665, 0.4345], ["O", 0.1254, 0.772, 0.9277], ["O", 0.8684, 0.1927, 0.0387], ["Hf", 0.73, 0.9592, 0.2574], ["N", 0.957, 0.8423, 0.4056], ["B", 0.4888, 0.8196, 0.5786], ["O", 0.9089, 0.9749, 0.1864], ["O", 0.7388, 0.9181, 0.7165], ["Hf", 0.8695, 0.002, 0.0079], ["O", 0.0913, 0.6414, 0.3762], ["B", 0.797, 0.1558, 0.3263], ["Hf", 0.9756, 0.2952, 0.1549], ["Hf", 0.6432, 0.7006, 0.1068], ["Hf", 0.1836, 0.2206, 0.7677], ["Hf", 0.9246, 0.1953, 0.5267], ["O", 0.699, 0.1487, 0.2507], ["O", 0.6959, 0.98, 0.0659], ["Hf", 0.409, 0.0865, 0.6173], ["O", 0.5331, 0.1939, 0.5552], ["O", 0.0299, 0.2611, 0.6575], ["O", 0.1998, 0.2859, 0.347], ["O", 0.588, 0.2008, 0.018], ["O", 0.76, 0.2765, 0.579], ["O", 0.3869, 0.8273, 0.9111], ["O", 0.9985, 0.593, 0.6401], ["Hf", 0.3991, 0.6289, 0.6988], ["O", 0.382, 0.3615, 0.9568], ["O", 0.5369, 0.9902, 0.2731], ["N", 0.5116, 0.5708, 0.08], ["O", 0.1526, 0.9054, 0.5319], ["Hf", 0.8213, 0.8899, 0.53], ["Hf", 0.9701, 0.6835, 0.9644], ["Hf", 0.6857, 0.7372, 0.7726], ["O", 0.9008, 0.435, 0.0659], ["Hf", 0.7466, 0.2631, 0.9034], ["O", 0.85, 0.367, 0.8024], ["O", 0.4558, 0.9244, 0.5244], ["O", 0.3634, 0.2332, 0.7177], ["O", 0.3577, 0.5802, 0.8747], ["Hf", 0.5151, 0.9311, 0.9605], ["O", 0.101, 0.9684, 0.0029], ["Hf", 0.5609, 0.3508, 0.6174], ["Hf", 0.0114, 0.4284, 0.7585], ["O", 0.2577, 0.159, 0.9268], ["O", 0.2348, 0.8182, 0.1008], ["N", 0.1951, 0.9582, 0.2532], ["O", 0.0572, 0.5436, 0.8888], ["Hf", 0.2079, 0.4364, 0.9516], ["B", 0.1796, 0.9753, 0.6163], ["N", 0.8324, 0.0557, 0.4066], ["Hf", 0.1513, 0.5316, 0.2356], ["Hf", 0.9222, 0.7105, 0.289], ["B", 0.2036, 0.1846, 0.4225], ["O", 0.3163, 0.5125, 0.3044], ["O", 0.9044, 0.4013, 0.4953], ["O", 0.878, 0.2472, 0.3198], ["Hf", 0.3623, 0.6893, 0.0247], ["Hf", 0.5179, 0.1627, 0.1839], ["O", 0.7375, 0.7241, 0.592], ["Hf", 0.5278, 0.4668, 0.9183], ["O", 0.5149, 0.3265, 0.2317], ["N", 0.1619, 0.3661, 0.1398], ["O", 0.5089, 0.7928, 0.6999], ["Hf", 0.6679, 0.6131, 0.4644], ["B", 0.9089, 0.4752, 0.3846], ["O", 0.4933, 0.0445, 0.8085], ["O", 0.4376, 0.4782, 0.6412], ["B", 0.7952, 0.4853, 0.0309], ["O", 0.5788, 0.662, 0.2959], ["O", 0.4178, 0.052, 0.0581], ["O", 0.6365, 0.7911, 0.9387], ["Hf", 0.4885, 0.8267, 0.333], ["B", 0.8026, 0.0191, 0.7351], ["Hf", 0.0332, 0.0022, 0.3225], ["B", 0.9324, 0.6809, 0.6928], ["B", 0.7945, 0.3907, 0.5616], ["Hf", 0.445, 0.1998, 0.8907], ["O", 0.2493, 0.6869, 0.6189], ["O", 0.6984, 0.4182, 0.9979], ["O", 0.796, 0.0855, 0.8368], ["O", 0.3049, 0.1368, 0.4691], ["B", 0.1481, 0.8575, 0.0036], ["O", 0.5867, 0.5929, 0.7959], ["N", 0.8284, 0.575, 0.3728], ["Hf", 0.2229, 0.0769, 0.0952], ["O", 0.7725, 0.783, 0.2043], ["N", 0.584, 0.3175, 0.8065], ["O", 0.1994, 0.4052, 0.7549], ["O", 0.6817, 0.8537, 0.4073], ["B", 0.2308, 0.288, 0.2235], ["O", 0.2282, 0.5765, 0.0712], ["O", 0.318, 0.78, 0.3002], ["O", 0.8811, 0.047, 0.6383], ["O", 0.0174, 0.6612, 0.144], ["Hf", 0.0996, 0.7293, 0.5298], ["O", 0.9923, 0.4421, 0.2991], ["O", 0.3171, 0.2056, 0.187], ["Hf", 0.4859, 0.4883, 0.2687], ["O", 0.0757, 0.3099, 0.9072], ["O", 0.8613, 0.662, 0.7954], ["O", 0.4947, 0.8116, 0.1294], ["O", 0.7862, 0.6067, 0.0273], ["O", 0.7215, 0.4779, 0.5978], ["N", 0.2181, 0.05, 0.6938]]}, "run_times": ["r²SCAN and HSE06 on the channel's crystal in our DFT code (8 atoms): 8 s on 16 vCPUs (Intel Xeon).", "melt, quench and vibrations of the glass with PET-MAD, 6 runs (110 atoms): 1,158 to 2,225 s each on 4 vCPUs (AMD EPYC, Intel Xeon).", "r²SCAN relaxation of the glass in our DFT code, 6 runs (110 atoms): 190 to 702 s each on 16 vCPUs (AMD EPYC, Intel Xeon).", "levels of the glass in our DFT code, once with HSE06 and twice with dielectric-dependent PBE0, 6 runs (110 atoms): 440 to 835 s each on 16 vCPUs (AMD EPYC, Intel Xeon).", "melt and quench of the insulator on the channel with PET-MAD, 10 runs (282 atoms): 1,174 to 3,328 s each on 16 vCPUs (AMD EPYC).", "r²SCAN relaxation of the stack in our DFT code, 10 runs (378 atoms): 289 to 834 s each on 16 vCPUs (AMD EPYC, Intel Xeon)."]}